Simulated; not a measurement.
{"formula": "Tl2LaCeS4", "space_group": "P2/m", "property": "Bader charges", "method": {"name": "r²SCAN+rVV10, with Bader's analysis of the density", "program": "our DFT code", "known_error": "In our tests on over 100 crystals, our DFT code's and VASP's mean charges of an element differed by 0.01 e in the median, and by about 0.3 e at most, in perchlorates, where our DFT code's match a calculation with all the electrons."}, "notes": ["A Bader charge is not an oxidation state: in a salt it's usually smaller, and in an alloy it also counts how the atoms share the space.", "Our own script averages the atoms' charges, and gives any maximum of the density on a bond between two like atoms of a non-metal or metalloid to those atoms.", "The values leave out spin–orbit coupling.", "The remaining notes are on the crystal's structure and ground state.", "r²SCAN leaves the 4f electron of trivalent Ce at the Fermi level, which can make an insulator a metal. A partly filled 4f shell has several states in r²SCAN, and a calculation can end in one that is up to 0.1 eV per atom above the lowest.", "r²SCAN+rVV10 can choose the wrong magnetic order, or give one to a crystal that really has none."], "caution": "The crystal's structure or ground state is in some doubt; see the notes after the results.", "values": {"mean_charges_e": {"Tl": 0.6, "La": 1.9, "Ce": 1.87, "S": -1.24}, "mean_basin_volumes_Å3": {"Tl": 31.2, "La": 21.2, "Ce": 20.6, "S": 30.9}}, "structure": {"cell": {"a": 7.32, "b": 4.226, "c": 7.761, "beta": 108.33}, "sites": [["Tl", "1a", 0, 0, 0], ["Tl", "1e", 0.5, 0.5, 0], ["La", "1f", 0, 0.5, 0.5], ["Ce", "1g", 0.5, 0, 0.5], ["S", "2m", 0.2387, 0, 0.7079], ["S", "2n", 0.267, 0.5, 0.293]], "relaxed_in": "r²SCAN+rVV10", "starting_structure": "a calculated one from the Alexandria database"}, "ground_state": {"method": "r²SCAN+rVV10", "program": "our DFT code", "energy_above_hull_meV_per_atom": 5, "magnetic_order": "ferromagnetic", "kind_of_order_is_decided_in_this_method": false}, "notes_on_the_results": {"notes": ["The remaining notes are on the crystal's structure and ground state.", "The magnetic order is undecided, since the lowest states are too close to rank with confidence.", "Beside the open 4f shell of trivalent Ce, the gap in r²SCAN+rVV10 usually opens at the 4f levels, and one of this size was typically a third of HSE06's in our tests."]}, "run_times": {"this_property": ["Our DFT code, r²SCAN+rVV10 single point with Bader charges (8 atoms, 200 k-points, spin-polarised): 58 s on 16 vCPUs (Intel Xeon)."]}}